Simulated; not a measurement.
{"formula": "ZnPtTeO6", "space_group": "P-31c", "property": "dielectric response", "method": {"name": "r²SCAN perturbation theory, at 0 K", "program": "dft", "known_error": "In our tests against measurements, in r²SCAN, electronic permittivities over 5, in transition metals' compounds, were typically 16% too high (12 crystals), and static ones under 20 in those compounds were 13% off (10, mostly measured at room temperature)."}, "notes": ["The indices and the reflectance, at normal incidence, hold well below the gap and above the vibrations, and the polarisability is by Clausius and Mossotti's relation. A single permittivity is a mean over directions, and the single index and the reflectance follow from the mean electronic permittivity. The principal indices are listed lowest first, and the birefringence is their spread.", "Tensors have x along a and y in the plane of a and b, and a Born tensor is that of the atom at its site's listed position, with a row for each direction of the field.", "The listed frequencies are harmonic, at Γ and transverse, with each degenerate set given once. Stability away from Γ wasn't calculated.", "The values leave out spin–orbit coupling.", "The remaining notes are on the crystal's structure and ground state.", "The gap of an oxide of Zn, Cd, In or tetravalent Sn in r²SCAN is often half the real one."], "caution": "Some of these results are doubtful; see the notes after them.", "values": {"static_permittivity": 12.2, "electronic_permittivity": 5.22, "ionic_permittivity": 7.01, "refractive_index": 2.29, "principal_refractive_indices": [2.004, 2.414, 2.414], "birefringence": 0.41, "reflectance_below_the_gap": 0.153, "electronic_polarisability_Å3_per_formula_unit": 14.2, "static_permittivity_tensor": [[12.5, 0, 0], [0, 12.5, 0], [0, 0, 11.7]], "electronic_permittivity_tensor": [[5.83, 0, 0], [0, 5.83, 0], [0, 0, 4.02]], "born_charges_e": [{"site": "Zn", "mean": 2.87, "tensor": [[2.73, 0.15, 0], [-0.15, 2.73, 0], [0, 0, 3.16]]}, {"site": "Pt", "mean": 2.59, "tensor": [[3.13, 0, 0], [0, 3.13, 0], [0, 0, 1.51]]}, {"site": "Te", "mean": 4.91, "tensor": [[5.86, 0, 0], [0, 5.86, 0], [0, 0, 3.02]]}, {"site": "O", "mean": -1.73, "tensor": [[-2.42, -0.48, 0.4], [-0.07, -1.49, -0.42], [0.4, -0.44, -1.28]]}], "infrared_active_frequencies_cm-1": [125, 131, 149, 183, 237, 263, 297, 345, 532, 567, 593, 598, 603, 663], "permittivity_that_each_adds": [2.18, 0.08, 1.81, 0.02, 0.01, 0.0, 0.29, 0.38, 1.78, 0.0, 0.03, 0.34, 0.03, 0.06], "other_optical_frequencies_cm-1": [67, 117, 170, 183, 280, 308, 311, 368, 381, 402, 540, 548, 561, 592, 603, 607, 637, 653, 666, 691], "highest_polar_longitudinal_frequency_cm-1": 688}, "structure": {"cell": {"a": 5.136, "c": 8.893}, "sites": [["Zn", "2b", 0, 0, 0], ["Pt", "2c", "1/3", "2/3", 0.25], ["Te", "2d", "2/3", "1/3", 0.25], ["O", "12i", 0.0091, 0.3541, 0.6317]], "relaxed_in": "r²SCAN", "starting_structure": "a calculated one from the Alexandria database"}, "ground_state": {"method": "r²SCAN", "program": "dft", "energy_above_hull_meV_per_atom": 9, "magnetic_order": "none"}, "notes_on_the_results": {"notes": ["The k-mesh may be coarse for the vibrations. It wasn't refined further, since a small error in their forces would change the static permittivity by under 4%.", "Of the 7.01 that the ions add to the mean permittivity, 2.18 comes from the vibration at 125 cm⁻¹ (kinetic energy 74% Zn and 17% Pt), 1.81 from that at 149 cm⁻¹ (86% Zn) and 1.78 from that at 532 cm⁻¹ (87% O and 10% Pt). The polar vibrations' mean frequency, weighted by what each adds and taken over inverse squares, is 171 cm⁻¹.", "The lowest optical vibration's kinetic energy is 50% Pt, 29% Te and 21% O, and the highest one's 85% O.", "The structure's symmetry forbids piezoelectricity.", "The remaining notes are on the crystal's structure and ground state.", "The crystal lies 9 meV per atom above another structure of this formula, one built by analogy with a form of NiPtTeO₆, in space group P4_2nm."]}, "run_times": {"this_property": ["r²SCAN DFPT Γ-point phonons, permittivity and Born charges with their ground state (18 atoms, 75 k-points, further k-points of its own for the field's response): 33 s on 16 vCPUs (AMD EPYC)."]}}